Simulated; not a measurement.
{"property": "XPS core-level shifts at a defect", "host": "monoclinic ZrO₂", "formula": "ZrO2", "space_group": "P2_1/c", "defect": "Ca on a site of Zr next to Ge on a site of Zr", "symbol": "Ca_Zr–Ge_Zr(-2)", "charge": -2, "series": ["Core-level shifts of Ca in monoclinic ZrO₂", "Core-level shifts of Ge in monoclinic ZrO₂", "Core-level shifts of the host's atoms around a guest on a site of Zr next to Ge on a site of Zr in monoclinic ZrO₂"], "method": "Every value is calculated by DFT, and not measured, in the plane-wave PAW program VASP 6.6.1. The cell has 144 sites, on a lattice from r²SCAN in our DFT code, with one mean-value k-point, a cutoff of 410 eV, a finer grid for the density than usual and the PAW files Ca_sv, Ge_d_GW, O and Zr_sv. The start is the lowest state of this charge in an earlier search of many sites, shapes and spins, in r²SCAN and HSE06. Its relaxation is in the meta-GGA r²SCAN, as a closed shell. That state's bonds, charges and core levels are used to choose at most three atoms, within 5.5 Å of the defect. On that structure, r²SCAN, the screened hybrid HSE06 and the GGA PBEsol give each one's binding energy as the difference of two total energies (ΔSCF), without and with a whole core hole. Its electron leaves the cell, the valence electrons relax, and the atoms and the other core electrons are held. The hole has no spin, and there is no spin–orbit coupling. Such an energy holds a constant of the PAW file, so only its shift is given, from a reference in the same supercell. Our own code aligns each cell with the perfect one by its far atoms' core levels, and takes out the potential of a charged defect's images, as Kumagai and Oba's point charges (Phys. Rev. B 89, 195205) in the crystal's calculated static permittivity. Bader charges are from critic2, with the smooth valence density summed in the whole density's basins, so they can differ from all-electron ones. The warm-ups start from neutral atoms' density, which in a charged cell draws a harmless warning from VASP's mixer (BRMIX).", "definitions": "A positive shift is to a higher binding energy. It's that between two peaks of one sample, with one Fermi level, in the limit of few defects. A defect that moves the Fermi level also moves all the peaks together, which isn't counted. A charged defect's own potential is counted, with no screening by free carriers or by a nearby defect of the other sign. The initial-state part is from the Kohn–Sham core level in the ground state, and the screening part is the rest, which is negative where the electrons screen the hole better than at the reference. The final state is the one that an SCF with a closed shell reached, and there are no satellites, widths or intensities. Few atoms lie beside a dilute defect, so a shift doesn't show that its peak could be seen. A small v is a vacancy.", "lab_check": "This method missed its lab check, whose mark was a mean miss of 25%. On 36 shifts of a host's atom with one or two known bonds changed, r²SCAN's mean miss was 0.63 eV, or 56% of the measured shifts' mean size (59% in HSE06 and 52% in PBEsol). Of the 34 that were measured at 0.3 eV or more, it gave 33 the right sign and 1 almost no shift, but it gave the smaller shift of Si–H in silicon the wrong sign. All are lines of O, C, Si, Ge or As, so no metal's line was checked, and none was measured at a lone defect in a bulk crystal. They are of the same bond at a surface, at an interface or in a film, where its strain, screening and charge differ. Our shift was too large in 13 of the 14 where our defect was charged (mostly O–H), and too small in 15 of the 22 where it was neutral. On 6 shifts between two forms of a guest, mostly in heavily doped or implanted samples, r²SCAN's mean miss was 2.55 eV (89%), with every sign right. Most of that miss is from two shifts in SiO₂ between forms of opposite charge, which it made about 2.5 times too large.", "known_error": "In our tests in r²SCAN, a cell about twice as large moved 35 shifts at 16 charged defects by a mean 0.02 eV (1.5% of their mean size) and at most 0.08, and 12 shifts at 6 neutral ones by a mean 0.04 eV (6%) and at most 0.15, at a deep defect in silicon. A cutoff of 600 eV with harder PAW files for the light elements moved 20 shifts by a mean 0.01 eV (0.7%). Like atoms' core levels in the perfect cells differ by up to 0.04 eV, and mostly by under 0.01, so a shift of under 0.1 eV means little. Searching 61 defects again, with three times the random moves, found a lower state at 7 of their 183 stable charges (4%).", "lines": [{"line": "Ca 2p", "atom": "Ca1", "which": "the defect's own Ca", "neighbours_in_r²SCAN": "7 O at 2.22 to 2.48 Å", "Bader_charge_in_r²SCAN_e": 1.58, "against": "the line of Ca_Zr(-2) in the same crystal", "shift_eV": {"r²SCAN": 0.34, "HSE06": 0.35, "PBEsol": 0.31}, "agreement_between_methods": "The three methods agree on the sign. They span 0.04 eV, or 12% of their mean size.", "parts_in_r²SCAN_eV": {"initial_state": 0.33, "screening": 0.01}, "alignment_and_images_included_in_r²SCAN_eV": -0.08, "reference_sites_in_r²SCAN": [{"neighbours": "7 O at 2.21 to 2.41 Å", "Bader_charge_e": 1.57}]}, {"line": "Ge 2p", "atom": "Ge2", "which": "the defect's own Ge", "neighbours_in_r²SCAN": "6 O at 1.82 to 2.08 Å", "Bader_charge_in_r²SCAN_e": 2.48, "against": "the line of Ge_Zr(0) in the same crystal", "shift_eV": {"r²SCAN": -0.45, "HSE06": -0.46, "PBEsol": -0.43}, "agreement_between_methods": "The three methods agree on the sign. They span 0.03 eV, or 7% of their mean size.", "parts_in_r²SCAN_eV": {"initial_state": -0.46, "screening": 0.01}, "alignment_and_images_included_in_r²SCAN_eV": -0.36, "reference_sites_in_r²SCAN": [{"neighbours": "6 O at 1.86 to 2.18 Å", "Bader_charge_e": 2.47}]}, {"line": "O 1s", "atom": "O3", "which": "the O whose bonds the defect changes most, or one of several such, which is on or near a site of its own, 1.8 Å from the nearest part of the defect", "neighbours_in_r²SCAN": "1 Ge at 1.82 Å, 1 Zr at 2.10 Å and 1 Ca at 2.34 Å", "Bader_charge_in_r²SCAN_e": -1.32, "against": "the line of O on the same kind of site in the perfect crystal", "shift_eV": {"r²SCAN": -0.53, "HSE06": -0.57, "PBEsol": -0.54}, "shift_from_the_mean_line_of_all_its_sites_eV": {"r²SCAN": -0.76, "HSE06": -0.82, "PBEsol": -0.76}, "agreement_between_methods": "The three methods agree on the sign. They span 0.04 eV, or 7% of their mean size.", "parts_in_r²SCAN_eV": {"initial_state": -0.65, "screening": 0.12}, "alignment_and_images_included_in_r²SCAN_eV": -0.47, "reference_sites_in_r²SCAN": [{"share": 0.5, "neighbours": "4 Zr at 2.15 to 2.27 Å", "Bader_charge_e": -1.36, "shift_from_the_mean_eV": 0.22}, {"is_this_atom's": true, "share": 0.5, "neighbours": "3 Zr at 2.05 to 2.16 Å", "Bader_charge_e": -1.3, "shift_from_the_mean_eV": -0.22}]}], "structure_in_r²SCAN": {"shape": "One Ca lies on a 7-fold site of Zr, with 7 O at 2.22 to 2.48 Å. One Ge lies on a 7-fold site of Zr, with 6 O at 1.82 to 2.08 Å. Those two atoms are 3.81 Å apart.", "largest_force_eV_per_Å": 0.03, "triplet_above_the_closed_shell_at_this_structure_and_k_point_eV": 4.09, "nearest_and_most_shifted_atoms": {"columns": "atom, x, y and z (Å from the defect's middle), Bader charge (e), and initial-state shift (eV; Ca 2p, Ge 2p, O 1s and Zr 3d) from its own site in the perfect crystal, or for one of the defect's own atoms from its reference", "rows": ["Ca1 1.360 -1.300 -0.287 +1.58 +0.33", "Ge2 -1.359 1.300 0.287 +2.48 -0.46", "O3 -0.596 -0.064 -0.644 -1.32 -0.65", "O4 0.205 2.314 0.447 -1.31 -0.08", "O5 -2.124 2.380 -1.147 -1.33 -0.10", "O6 -0.694 0.571 1.974 -1.30 -0.09", "O7 -2.914 0.184 0.956 -1.35 -0.24", "O8 -2.463 2.716 1.339 -1.34 -0.11", "O9 0.233 -3.052 0.472 -1.29 -0.88", "O10 2.210 0.170 1.205 -1.36 -0.68", "O11 0.597 -2.127 -2.282 -1.30 -0.77", "O12 2.651 0.219 -1.568 -1.35 -0.54", "O13 3.113 -2.587 -1.377 -1.36 -0.73", "O14 2.671 -2.542 1.407 -1.36 -0.69", "O15 -2.879 -0.122 -1.810 -1.30 -1.09", "Zr16 1.078 1.613 2.338 +2.66 -0.35", "Zr17 -1.047 -0.936 -2.499 +2.65 -0.62"]}, "references": {"Ca_Zr(-2)": "One Ca lies on a 7-fold site of Zr, with 7 O at 2.21 to 2.41 Å.", "Ge_Zr(0)": "One Ge lies on a 7-fold site of Zr, with 6 O at 1.86 to 2.18 Å."}, "primitive_cell_Å": ["5.1534 0.0000 -0.0098", "0.0000 5.2249 0.0000", "-0.8617 0.0000 5.2606"], "supercell_matrix": [[-1, -2, -1], [1, -2, 1], [-2, 1, 1]], "nearest_image_Å": 12.5}, "run_times": ["r²SCAN relaxation in VASP, with core levels and a triplet's single point, 3 runs (144 atoms): 649 to 3,005 s each on 16 vCPUs (AMD EPYC, Intel Xeon).", "r²SCAN relaxation of the perfect cell in VASP, with core levels (144 atoms): 244 s on 16 vCPUs (Intel Xeon).", "r²SCAN single point in VASP, and its Bader charges in critic2, 4 runs (144 atoms): 313 to 547 s each on 16 vCPUs (AMD EPYC, Intel Xeon).", "r²SCAN single points without a core hole and with each, in VASP, from a semilocal warm-up, 4 runs (144 atoms): 432 to 906 s each on 16 vCPUs (AMD EPYC, Intel Xeon).", "HSE06 single point without a core hole, in VASP, from a semilocal warm-up, 4 runs (144 atoms): 681 to 1,607 s each on 16 vCPUs (AMD EPYC, Intel Xeon).", "HSE06 single point with a core hole, in VASP, from a semilocal warm-up, 7 runs (144 atoms): 814 to 1,953 s each on 16 vCPUs (AMD EPYC, Intel Xeon).", "PBEsol single points without a core hole and with each, in VASP, from a semilocal warm-up, 4 runs (144 atoms): 310 to 482 s each on 16 vCPUs (AMD EPYC, Intel Xeon).", "PBEsol single point without a core hole, in VASP, from a semilocal warm-up (144 atoms): 203 s on 16 vCPUs (AMD EPYC)."]}